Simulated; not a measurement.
{"formula": "MgMnCl4", "space_group": "R-3m", "property": "orbital make-up of the electronic states", "method": {"name": "r²SCAN+U+rVV10 (U = 1.7 eV on Mn), with Löwdin's projections of the states", "program": "our DFT code", "known_error": "In our tests on eleven compounds of Cr to Ni, VASP's U, which acts on other orbitals than our DFT code's, gave the d states 1 to 9 points more of the valence edge, in one made the lowest empty state another band's, and moved the d states' centre up by up to 0.4 eV and the anion's p down by up to 0.6 in the five where those were compared, while another choice of orbitals often changes a share by 10 to 60% of itself."}, "notes": ["Our DFT code projects the states on free atoms' orbitals, made orthogonal by Löwdin's method, and our own script averages over energy, so counts and shares are approximate.", "A shell's centre is the mean energy of the middle 80% of its filled states, over all its element's atoms, and its marks are the means around their 10% and 90% points. Its count includes its share of the bonds, so a formally empty shell has one too.", "Energies are from the valence-band top, and states are counted down to −12 eV, or −17 for Cl 3p. A shell may have gaps between its marks, so its centre is a mean and needn't be a level. Weight in a distant band can pull a mark far out, and the centre too.", "The U lowers the filled states of the shell that it acts on and raises the empty ones, so these figures depend on its size.", "The shares of the highest filled and the lowest empty state are means over any states that are degenerate with them. Those within 0.3 eV can differ, since a flatter band nearby can outweigh that state.", "The rest of the states lies in shells that aren't named, such as most elements' outer s, or in no orbital, as between the atoms. Most metals' empty p shells aren't projected on, so their neighbours' counts and shares take in part of that weight.", "The remaining notes are on the crystal's structure and ground state.", "In our tests on five chlorides and bromides, the gap in r²SCAN with a U was up to 1.5 eV too narrow.", "r²SCAN+U+rVV10 can choose the wrong magnetic order, or give one to a crystal that really has none."], "caution": "The crystal's structure or ground state is in some doubt; see the notes after the results.", "structure": {"cell": {"a": 3.657, "c": 34.964}, "sites": [["Mg", "3a", 0, 0, 0], ["Mn", "3b", 0, 0, 0.5], ["Cl", "6c", 0, 0, 0.1264], ["Cl", "6c", 0, 0, 0.2946]], "relaxed_in": "r²SCAN+U+rVV10 (U = 1.7 eV on Mn)", "starting_structure": "a calculated one, made by putting other elements into a structure from the Materials Project or the Crystallography Open Database and relaxing it with the learned potential PET-OMat"}, "values": {"filled_shells": {"Mn 3d": {"electrons_per_atom": 5.2, "centre_eV": -2.82, "lower_mark_eV": -4.3, "upper_mark_eV": -0.7}, "Cl 3p": {"electrons_per_atom": 5.7, "centre_eV": -2.62, "lower_mark_eV": -4.2, "upper_mark_eV": -1.3}}, "shares_within_0.3_eV_of_the_valence_band_top_percent": {"Cl 3p": 64, "Mn 3d": 35, "the rest": 1}, "shares_within_0.3_eV_of_the_conduction_band_bottom_percent": {"Mn 3d": 87, "Cl 3p": 2, "the rest": 11}, "shares_of_the_highest_filled_state_percent": {"Cl 3p": 67, "Mn 3d": 33}, "shares_of_the_lowest_empty_state_percent": {"Mn 3d": 86, "Cl 3p": 2, "the rest": 12}, "other_spins_edge_below_the_valence_band_top_eV": 1.03, "other_spins_edge_above_the_conduction_band_bottom_eV": 0.92, "top_and_bottom_have_opposite_spins": true}, "ground_state": {"method": "r²SCAN+U+rVV10", "program": "our DFT code", "energy_above_hull_meV_per_atom": 1, "magnetic_order": "ferromagnetic", "kind_of_order_is_decided_in_this_method": false}, "notes_on_the_results": {"notes": ["The remaining notes are on the crystal's structure and ground state.", "The magnetic order is undecided, since the lowest states are too close to rank with confidence."]}, "run_times": {"this_property": ["Our DFT code, r²SCAN+U+rVV10 single point with density of states (6 atoms, 8×8×8 k-mesh, 18×18×18 k-mesh for the density of states, spin-polarised): 45 s on 16 vCPUs (Intel Xeon)."]}}